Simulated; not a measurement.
{"formula": "La2Ag3GaAl4", "space_group": "P-4m2", "property": "plasma frequency and Fermi velocity", "method": {"name": "r²SCAN", "program": "The DFT code and BoltzTraP2 26.3.1", "known_error": "In our tests on 28 metals, its plasma frequencies missed the measured ones by 13% in the median and were mostly too high, most of all in the magnets Fe and FeSn, at 1.7 and 2.6 times the measured."}, "notes": ["BoltzTraP2 interpolated the bands from 252 irreducible k-points. The sums over the Fermi surface are at 300 K, without spin–orbit coupling. The plasma frequency is Drude's, unscreened. All electrons are taken to have one mean free path λ, which isn't calculated. Correlations that make electrons heavier are left out."], "values": {"plasma_frequency_eV": 4.61, "rms_fermi_velocity_1e5_m_per_s": 6.58, "resistivity_times_mean_free_path_1e-16_ohm_m2": 15.9, "lowest_plasma_frequency_eV": 3.62, "highest_plasma_frequency_eV": 5.03, "resistivity_times_mean_free_path_along_best_axis_1e-16_ohm_m2": 13.3, "resistivity_times_mean_free_path_along_worst_axis_1e-16_ohm_m2": 26.3}, "structure": {"cell": {"a": 4.42, "c": 10.805}, "sites": [["La", "2g", 0, 0.5, 0.2459], ["Ag", "1a", 0, 0, 0], ["Ag", "2g", 0, 0.5, 0.6308], ["Ga", "1b", 0.5, 0.5, 0], ["Al", "1c", 0.5, 0.5, 0.5], ["Al", "1d", 0, 0, 0.5], ["Al", "2g", 0, 0.5, 0.8668]], "relaxed_in": "r²SCAN", "starting_structure": "a calculated one from the Alexandria database"}, "ground_state": {"method": "r²SCAN", "program": "dft", "energy_above_hull_meV_per_atom": 32, "magnetic_order": "none"}, "notes_on_the_results": {"notes": ["The plasma frequency is 5.03 eV in the ab plane and 3.62 along c, with a root mean square of 4.61. On their own k-mesh, these sums have 0.40 states per eV and atom at the Fermi level.", "The resistivity times λ is 13.3 × 10⁻¹⁶ Ω m² in the ab plane and 26.3 along c, with a harmonic mean of 15.9."]}, "run_times": {"this_property": ["r²SCAN single point with band energies (10 atoms, 256 k-points, bands at 50 k-points): 32 s on 4 vCPUs (AMD EPYC).", "r²SCAN single point with band energies, 4 runs (10 atoms, 256 k-points): from 12 s (bands at 105 k-points) to 21 s (bands at 320 k-points) on 16 vCPUs (AMD EPYC), summing to 61 s.", "BoltzTraP2, band interpolation and Boltzmann transport, 3 runs (10 atoms, 5 bands): from 7 s (50 irreducible k-points) to 7 s (252 irreducible k-points) on 4 vCPUs (AMD EPYC), summing to 21 s.", "Together these used 20 vCPU-minutes."]}}